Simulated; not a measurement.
{"formula": "AgAl5Po8", "space_group": "C2", "property": "electric field gradients and quadrupole couplings", "method": {"name": "r²SCAN+rVV10", "program": "dft", "known_error": "In our tests on 74 crystals, 83 quadrupole couplings of various elements lay typically 10% from the measured ones, and within 25% four times in five, though small ones can be far off."}, "notes": ["The gradients are for atoms at rest. Vzz is the tensor's principal value of largest size. A coupling is the size of eQVzz/h, for the isotope's tabulated quadrupole moment Q (Stone, IAEA, INDC(NDS)-0833, 2021). A site's number counts its element's sites in the structure's order.", "Spin–orbit coupling is left out, which can move the gradients at and beside Po. In our tests it moved some heavy elements' by next to nothing, and Bi's in Bi₂Se₃ by over half.", "The remaining notes are on the crystal's structure and ground state.", "Nearly all the compounds of Po from which the hull is built are copies of like elements' compounds, so a missing competing phase is likelier than usual.", "Without spin–orbit coupling, the gap in r²SCAN+rVV10 of a compound of Pb, Bi or Po can be far wider than the real one, as it is in PbTe and Bi₂Te₃.", "With spin–orbit coupling a gap in r²SCAN+rVV10 is usually too narrow, so it needn't be nearer the real one than the gap without."], "caution": "Some of these results are doubtful; see the notes after them.", "structure": {"cell": {"a": 8.792, "b": 12.245, "c": 8.817, "beta": 90.37}, "sites": [["Ag", "2a", 0, 0, 0], ["Al", "2a", 0, 0.4814, 0], ["Al", "2b", 0, 0.0095, 0.5], ["Al", "2b", 0, 0.4934, 0.5], ["Al", "4c", 0.2364, 0.2453, 0.2513], ["Po", "4c", 0.0108, 0.6277, 0.2474], ["Po", "4c", 0.0291, 0.1374, 0.7443], ["Po", "4c", 0.2428, 0.8639, 0.4791], ["Po", "4c", 0.2492, 0.3545, 0.9851]], "relaxed_in": "r²SCAN+rVV10", "starting_structure": "a guess, made by putting other elements into another crystal's structure, with its cell estimated from like compounds, by learned potentials and a fit to DFT's volumes"}, "values": {"sites": {"Ag": {"Vzz_1e21_V_per_m2": 1.26, "asymmetry": 0.46}, "Al1": {"Vzz_1e21_V_per_m2": 1.49, "asymmetry": 0.96, "Vzz_axis": "along c", "isotope": "27Al", "quadrupole_coupling_size_MHz": 5.29, "highest_NQR_line_MHz": 1.41}, "Al2": {"Vzz_1e21_V_per_m2": 1.47, "asymmetry": 0.89, "Vzz_axis": "along a", "isotope": "27Al", "quadrupole_coupling_size_MHz": 5.2, "highest_NQR_line_MHz": 1.4}, "Al3": {"Vzz_1e21_V_per_m2": -0.24, "asymmetry": 0.51, "Vzz_axis": "at 39° to its shortest bond (to Po)", "isotope": "27Al", "quadrupole_coupling_size_MHz": 0.864, "highest_NQR_line_MHz": 0.248}, "Al4": {"Vzz_1e21_V_per_m2": 1.3, "asymmetry": 0.98, "isotope": "27Al", "quadrupole_coupling_size_MHz": 4.61, "highest_NQR_line_MHz": 1.22}, "Po1": {"Vzz_1e21_V_per_m2": -46.5, "asymmetry": 0.16}, "Po2": {"Vzz_1e21_V_per_m2": -52.8, "asymmetry": 0.49}, "Po3": {"Vzz_1e21_V_per_m2": -44.4, "asymmetry": 0.35}, "Po4": {"Vzz_1e21_V_per_m2": -60.4, "asymmetry": 0.48}}}, "ground_state": {"method": "r²SCAN+rVV10", "program": "dft", "energy_above_hull_meV_per_atom": 13, "magnetic_order": "none"}, "notes_on_the_results": {"notes": ["By Löwdin's projections, Al1's p orbital along the axis of Vzz holds 0.57 electrons, and the two across it 0.62 each on average; Al2's p orbital along the axis of Vzz holds 0.59 electrons, and the two across it 0.64 each on average; Al4's p orbital along the axis of Vzz holds 0.60 electrons, and the two across it 0.63 each on average. These counts move charge from anions to cations, so they compare only between sites with like neighbours, and to about 0.03 electron. In our tests an imbalance of under 0.2 electron followed the gradient poorly.", "We haven't compared a gradient at Po1, Po2, Po3 and Po4 with measurement, so the known error doesn't cover it.", "Where the asymmetry is near 1, Vzz's sign and axis say little."]}, "run_times": {"this_property": ["r²SCAN+rVV10 single point with electric field gradients (14 atoms, 96 k-points): 39 s on 16 vCPUs (Intel Xeon).", "r²SCAN+rVV10 single point (14 atoms, 96 k-points): 48 s on 16 vCPUs (Intel Xeon).", "Together these used 23 vCPU-minutes."]}}